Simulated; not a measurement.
{"formula": "RbPbF3", "space_group": "Pm-3m", "property": "refractive index and optical absorption", "method": {"name": "r²SCAN with spin–orbit coupling, by independent particles, with the shift that would give HSE06's gap without the coupling, and without excitons, local fields or phonons", "program": "dft", "known_error": "In our tests it missed 15 measured gaps of compounds of Tl, Pb or Bi by 0.4 eV on average, mostly too low, and eight refractive indices were 4% too high."}, "notes": ["Each transition is smeared by 0.1 eV, which limits how well an onset is placed.", "In our tests on five halides of Tl or Pb, HSE06's gap with the coupling was 0.4 to 1.0 eV narrower than the measured one.", "The remaining notes are on the crystal's structure and ground state.", "A real form can lie above another if it is made at high pressure or temperature. DFT can also misrank two forms, as r²SCAN puts rutile above anatase, and hcp Co above bcc.", "Without spin–orbit coupling, the gap in r²SCAN of a halide of Tl or Pb is typically about 10% too narrow.", "With spin–orbit coupling a gap in r²SCAN is usually too narrow, so it needn't be nearer the real one than the gap without."], "caution": "Some of these results are doubtful; see the notes after them.", "values": {"refractive_index_at_long_wavelengths": 1.69, "electronic_permittivity": 2.85, "refractive_index_at_589_nm": 1.75, "abbe_number": null, "onset_of_direct_absorption_at_1_per_μm_eV": 2.81, "onset_above_band_gap_eV": 0.07, "onset_of_direct_absorption_at_10_per_μm_eV": 4.34, "direct_absorption_at_589_nm_per_μm": 0, "efficiency_of_an_ideal_solar_cell_0.5_μm_thick_by_direct_absorption_percent": 6.7}, "structure": {"cell": {"a": 4.797}, "sites": [["Rb", "1a", 0, 0, 0], ["Pb", "1b", 0.5, 0.5, 0.5], ["F", "3c", 0, 0.5, 0.5]], "relaxed_in": "r²SCAN", "starting_structure": "a calculated one from the Materials Project"}, "ground_state": {"method": "r²SCAN", "program": "dft", "energy_above_hull_meV_per_atom": 68, "magnetic_order": "none"}, "notes_on_the_results": {"notes": ["Every transition is moved up by 0.61 eV, which without the coupling would make the least direct gap 3.95 eV, as in HSE06. The coupling narrows r²SCAN's least direct gap by 1.21 eV, to 2.13 eV, which the shift makes 2.75 eV. It narrows r²SCAN's band gap by 1.20 eV, and the same change turns the 3.94 eV in HSE06 into 2.73 eV.", "Up to 10 eV, the mean ε₂, smoothed, has peaks of 3.1 at 5.8 eV, 1.6 at 7.9 eV and 1.6 at 8.8 eV.", "The index rises by 0.0630 from 656 to 486 nm, for an Abbe number of 11.9, which doesn't count, since the crystal absorbs at or near those wavelengths.", "Sunlight (AM1.5G) offers 3.7 mA/cm² above the band gap of 2.73 eV, of which a film 500 nm thick on a mirror, with no reflection at its front, absorbs 3.0. With only the radiative loss of a perfect absorber with that gap, a film's efficiency would be 6.7%.", "Without the coupling, by the same functional and shift, absorption would reach 1 per μm at 3.95 eV, which is 0.01 eV above its band gap of 3.94 eV; the index at 589 nm would be 1.69; the Abbe number would be 21.7; a film's efficiency would be 0.0%.", "The remaining notes are on the crystal's structure and ground state.", "The crystal lies 68 meV per atom above another structure of this formula, one built by analogy with a form of CsSnF₃, in space group Pnma."]}, "run_times": {"this_property": ["r²SCAN single point (5 atoms, 5×5×5 k-mesh): 5 s on 4 vCPUs (AMD EPYC).", "HSE06 single point with band energies (5 atoms, 54 k-points, bands at 1 k-point): 8 s on 16 vCPUs (AMD EPYC).", "r²SCAN+SOC single point with band energies (5 atoms, 5×5×5 k-mesh, with a search for the band edges over many further k-points): 7 s on 16 vCPUs (AMD EPYC).", "r²SCAN+SOC single point with independent-particle optics (5 atoms, 128 k-points, 27,648-point k-mesh for the optics, 44 empty bands): 6.0 min on 16 vCPUs (AMD EPYC).", "r²SCAN single point with independent-particle optics (5 atoms, 128 k-points, 27,648-point k-mesh for the optics, 22 empty bands): 34 s on 16 vCPUs (AMD EPYC).", "r²SCAN single point with independent-particle optics (5 atoms, 128 k-points, 22 empty bands): 15 s on 4 vCPUs (AMD EPYC).", "Together these used 1.8 vCPU-hours."]}}